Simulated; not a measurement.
{"formula": "CuNb3O8", "space_group": "P2_1/c", "property": "a calculation that gave no result", "of": "relaxed structure and ground state", "method": {"name": "r²SCAN", "program": "ABINIT 10.8.3", "in_general": "The crystal is relaxed with density functional theory in ABINIT, a plane-wave PAW code, using r²SCAN, a meta-GGA functional, with spin. DFT starts from a learned potential's guess (PET-MAD or PET-OMat) where that lies near the starting structure, and from the starting structure too where the guess goes far. A few collinear magnetic orders are tried wherever a moment survives, and the relaxation keeps the starting symmetry unless such an order lowers it. All this is at 0 K, for perfectly ordered crystals, without zero-point energy, spin–orbit coupling, a Hubbard U or long-range dispersion forces. ABINIT's PAW files are the JTH set, which was made with PBE."}, "notes": ["Its times may leave out other runs that it had begun."], "structure": {"relaxed_in": null, "starting_structure": "a calculated one from the Materials Project", "before_relaxation": {"space_group": "P2_1/c", "cell": {"a": 7.662, "b": 5.101, "c": 15.563, "beta": 107.17}, "sites": [["Cu", "4e", 0.2339, 0.2418, 0.0778], ["Nb", "4e", 0.0171, 0.7404, 0.1649], ["Nb", "4e", 0.2486, 0.7458, 0.4241], ["Nb", "4e", 0.492, 0.2355, 0.3327], ["O", "4e", 0.0027, 0.067, 0.0993], ["O", "4e", 0.0844, 0.585, 0.784], ["O", "4e", 0.1484, 0.0722, 0.4522], ["O", "4e", 0.2338, 0.5978, 0.1534], ["O", "4e", 0.2803, 0.0804, 0.8453], ["O", "4e", 0.348, 0.5996, 0.5389], ["O", "4e", 0.4165, 0.0695, 0.2192], ["O", "4e", 0.4578, 0.5749, 0.9]]}}, "notes_on_the_results": {"notes": ["Our own script stopped ABINIT's run of band energies, because its log had been silent for 30 minutes. But ABINIT logs only the first k-point of such a run, so it was probably still working. That is listed as an error, though the stop was ours."]}, "run_times": {"this_calculation": ["The learned potential PET-MAD, first guess at the structure, which DFT may not use (48 atoms): 20 s on 4 vCPUs (Intel Xeon).", "ABINIT, r²SCAN single point, 5 runs (48 atoms): from 17 min (18 k-points, light settings) to 51 min (18 k-points, spin-polarised, light settings) on 16 vCPUs, summing to 3.2 h.", "The learned potential PET-OMat, finite-difference Hessian to precondition DFT's relaxation (48 atoms): 25 s on 4 vCPUs (AMD EPYC).", "ABINIT, r²SCAN relaxation (48 atoms, 18 k-points, 4 steps): 79 min on 16 vCPUs (AMD EPYC).", "ABINIT, r²SCAN single point with band energies, unfinished (48 atoms, 40 k-points): 69 min on 16 vCPUs (AMD EPYC).", "Together these used 90 vCPU-hours."]}}